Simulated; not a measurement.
{"formula": "UTeS", "space_group": "Pnma", "property": "orbital make-up of the electronic states", "method": {"name": "r²SCAN, with Löwdin's projections of the states", "program": "our DFT code", "known_error": "In our tests on 61 crystals, our DFT code and VASP agreed within 0.05 eV on a centre and 1 point on a share nine times in ten, but another choice of orbitals often changes a share by 10 to 60% of itself, and typically moves a centre by 0.1 eV, or by 0.3 for an early metal's d and 0.7 for a metal's p."}, "notes": ["Our DFT code projects the states on free atoms' orbitals, made orthogonal by Löwdin's method, and our own script averages over energy, so counts and shares are approximate.", "A shell's centre is the mean energy of the middle 80% of its filled states, over all its element's atoms, and its marks are the means around their 10% and 90% points. Its count includes its share of the bonds, so a formally empty shell has one too.", "Energies are from the Fermi level, and states are counted down to −12 eV, or −17 for U 6d, Te 5s, Te 5p and S 3p. A shell may have gaps between its marks, so its centre is a mean and needn't be a level. Weight in a distant band can pull a mark far out, and the centre too.", "In reality the 5f states of U are much changed by spin–orbit coupling and by correlation, which are left out, so their figures are only a rough guide.", "Densities of states are of both spins, and are converged to about 5%, except beside narrow peaks and in dips. Those at the Fermi level are averaged over about 0.1 eV, so beside a steep edge they take in its tail.", "The rest of the states lies in shells that aren't named, such as most elements' outer s, or in no orbital, as between the atoms. Most metals' empty p shells aren't projected on, so their neighbours' counts and shares take in part of that weight.", "The d shell of U is wide enough to take in part of the neighbours' states, so its weight in the filled states and at the Fermi level can be too high.", "These states are calculated without spin–orbit coupling, which would split Te 5p.", "The remaining notes are on the crystal's structure and ground state.", "A partly filled 5f shell has several states in r²SCAN, and a calculation can end in one that is up to 0.1 eV per atom above the lowest, with another gap and another ranking of the magnetic orders. In our tests, r²SCAN's volumes for metals with moments on uranium ran from 4% too small to 7% too large.", "DFT can miss strong correlation in the 5f bands of uranium, so the real states at the Fermi level may be quite different.", "r²SCAN can give a metal moments that are too large, or that the real one lacks, and can choose the wrong order."], "caution": "Some of these results are doubtful; see the notes after them.", "structure": {"cell": {"a": 7.762, "b": 4.313, "c": 8.959}, "sites": [["U", "4c", 0.209, 0.25, 0.1217], ["Te", "4c", 0.4727, 0.25, 0.8377], ["S", "4c", 0.3533, 0.25, 0.4323]], "relaxed_in": "r²SCAN", "starting_structure": "a calculated one from the Materials Project"}, "values": {"filled_shells": {"U 6d": {"electrons_per_atom": 2.4, "centre_eV": null, "lower_mark_eV": null, "upper_mark_eV": -1.8}, "U 5f": {"electrons_per_atom": 2.9, "centre_eV": -1.15, "lower_mark_eV": -3.0, "upper_mark_eV": -0.7}, "Te 5s": {"electrons_per_atom": 1.6, "centre_eV": -11.17, "lower_mark_eV": -11.5, "upper_mark_eV": -9.5}, "Te 5p": {"electrons_per_atom": 4.2, "centre_eV": -2.7, "lower_mark_eV": -4.9, "upper_mark_eV": -1.1}, "S 3p": {"electrons_per_atom": 4.4, "centre_eV": -3.6, "lower_mark_eV": -5.1, "upper_mark_eV": -1.6}}, "states_at_the_fermi_level_per_eV_per_atom": 0.14, "mean_states_per_eV_per_atom_in_ranges_from_the_fermi_level": {"−1.5 to 0 eV": 0.79, "−0.3 to 0 eV": 0.081, "0 to 0.3 eV": 1.64, "0 to 1.5 eV": 1.66}, "shares_at_the_fermi_level_percent": {"U 5f": 88, "Te 5p": 5, "U 6d": 3, "S 3p": 3, "the rest": 1}, "states_at_the_fermi_level_per_eV_per_atom_of_its_element": {"U 6d": 0.012, "U 5f": 0.37, "Te 5s": 0.0, "Te 5p": 0.022, "S 3p": 0.011}}, "ground_state": {"method": "r²SCAN", "program": "our DFT code", "energy_above_hull_meV_per_atom": 0, "magnetic_order": "antiferromagnetic"}, "notes_on_the_results": {"notes": ["Part of U 6d lies far down, among the s bands, which pull its lower mark down to −12.1 eV, and can pull its centre too, which comes out at −4.67 eV, so neither is given as a value.", "Averaged over about 0.1 eV, the curve that gives the ranges' means has 0.456 at its own Fermi level, so the figures at the Fermi level depend much on how the states are smeared and sampled.", "Within 1.5 eV of the Fermi level the density of states, per eV and atom and averaged over about 0.1 eV, is highest (3.14) at +1.30 eV. Within 1.5 eV of the Fermi level it is lowest (0.082) at −0.15 eV.", "The remaining notes are on the crystal's structure and ground state.", "The ground state's moments on uranium are the spins alone, without the orbital moments that spin–orbit coupling brings. The real moments on uranium, and their order, may be quite different, and in many such metals they vanish.", "The ground state's bands, in r²SCAN, touch or overlap only slightly, and that functional can close a real gap.", "Spin–orbit coupling takes the ground state's density of states at the Fermi level from 0.14 to 0.29 per eV per atom."]}, "run_times": {"this_property": ["Our DFT code, r²SCAN single point with density of states (12 atoms, 160 k-points, 1,080-point k-mesh for the density of states, spin-polarised): 2.9 min on 16 vCPUs (AMD EPYC)."]}}